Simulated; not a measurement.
{"material": "amorphous Ge₇S₈₅Te₈", "family": "selector and phase-change alloys", "design": {"base": "S", "second": "Te", "second_percent": 8, "third": "Ge", "third_percent": 7, "fourth": null, "fourth_percent": 0}, "nominal_atomic_percent": {"Ge": 7.0, "S": 85.0, "Te": 8.0}, "method": "One cell of this glass, which learned potentials quenched from the melt and DFT then relaxed. One cell's values scatter about the glass's. The melts were cooled under a load, which was chosen to bring six trial glasses near their measured densities. So fast a quench leaves more disorder than a real glass has, and the composition may really crystallise or unmix. VASP then calculated the cells in r²SCAN+rVV10 at one k-point, without spin. A cell counts as relaxed if no force is over 0.15 eV/Å. A learned potential proposes how the ions follow a strain or a field, and directions in which it slides are pinned. That can leave one cell's modulus a fifth too high. The moduli are Voigt's averages, an upper bound. Neighbours are counted within 0.4 Å of the sum of their covalent radii but not across four-membered rings, and their means are over the atoms. The mean bond length averages each kind of bond's median. The formation energy is from the elements' crystals and molecules, whose runs had their own cutoff and k-meshes, with no correction. The electrons' responses are plain r²SCAN's. The spectrum is of independent electrons on a finer mesh, with the empty bands raised by HSE06's shift. Tauc's line is fitted where α is 100,000 to 400,000 per cm. The index is at 1550 nm, from that spectrum alone. The index leaves out the defects' absorption, below the Tauc gap or under 0.25 eV in r²SCAN. A nearly gapless cell's index can be a fifth from the others'.", "check_against_measurements": {"summary": "Against measurements on chalcogenide films and glasses, this method's mean error, and its root-mean-square error in a change, were: density 3% low and 4% (32 cases, and 1 with no value); Young's modulus 14% low and 20% (32 cases); index 7% high and 11% (18 cases); dielectric constant κ 4% high and 24% (8 cases, and 2 with no value); Tauc gap 22% low and 29% (27 cases). Over amorphous materials of all sorts, they were 1% high and 2% for 50 bond lengths, and 1% high and 13% for 53 coordination numbers. Between like materials the Tauc gap did no better than predicting no change. There were too few cases to judge dielectric constant κ. No formation energy or thermal conductivity was compared.", "properties": {"density": {"bar": "met", "least_change_taken_as_resolved": "10%"}, "Young's modulus": {"bar": "missed, with an error in a change of 20%, against a bar of 13% and 44% for predicting no change", "least_change_taken_as_resolved": "22%"}, "refractive index": {"bar": "missed, with an error in a change of 11%, against a bar of 3.5% and 22% for predicting no change", "least_change_taken_as_resolved": "13%"}, "mean bond length": {"bar": "missed, with an error in a change of 2.7% among films, against a bar of 2% and 22% for predicting no change", "least_change_taken_as_resolved": "4%"}, "mean coordination number": {"bar": "missed, with an error in a change of 13% (15% among films), against a bar of 10% and 69% for predicting no change", "least_change_taken_as_resolved": "17%"}}, "failed": {"Tauc gap, between like materials": "an error in a change of 29%, against a bar of 9% and 24% for predicting no change"}}, "atoms_in_the_cell": {"Ge": 7, "S": 85, "Te": 8}, "density_g_per_cm3": 2.548, "youngs_modulus_gpa": 10.314, "mean_coordination": 2.14, "mean_bond_length_angstrom": 2.173, "formation_energy_ev_per_atom": 0.018, "refractive_index": 2.21, "tauc_gap_ev": 1.925, "bulk_modulus_gpa": 10.28, "shear_modulus_gpa": 3.87, "electronic_dielectric_constant": 5.491, "hse06_gap_between_levels_at_gamma_ev": 0.673, "failures": ["It gave no ions' response. The learned potential, which proposes the ions' moves, kept sliding into other minima."], "structure_from_the_learned_potential": {"cubic_cell_side_angstrom": 13.911, "positions_angstrom": {"Ge": [[4.72, 5.601, 12.894], [6.921, 8.255, 12.761], [5.972, 12.106, 10.72], [7.772, 1.703, 0.443], [6.071, 13.548, 1.571], [2.205, 4.454, 0.596], [9.28, 8.802, 10.523]], "S": [[11.005, 12.306, 3.272], [4.059, 5.559, 1.106], [8.882, 5.607, 10.136], [6.541, 13.052, 3.65], [0.9, 5.927, 13.392], [2.988, 13.112, 5.608], [8.997, 4.479, 8.467], [0.265, 11.108, 13.58], [6.287, 2.096, 7.325], [1.202, 3.702, 2.425], [5.648, 1.788, 1.151], [3.476, 6.972, 11.594], [3.695, 13.233, 13.008], [1.813, 5.766, 11.558], [2.526, 8.998, 0.757], [8.909, 2.63, 2.136], [2.773, 5.598, 8.156], [5.272, 3.022, 8.784], [7.957, 1.706, 10.886], [11.666, 13.513, 7.747], [2.792, 2.721, 3.294], [0.828, 13.389, 10.724], [4.969, 1.94, 5.729], [8.934, 5.41, 5.406], [2.801, 2.777, 13.142], [13.897, 0.357, 0.224], [12.227, 10.343, 7.115], [12.807, 5.058, 9.242], [10.626, 2.383, 6.35], [5.182, 8.326, 7.217], [3.137, 8.97, 4.798], [9.02, 9.557, 6.867], [1.27, 8.242, 2.23], [12.917, 6.054, 1.927], [3.338, 0.997, 6.558], [13.069, 0.773, 2.056], [8.162, 2.95, 12.487], [4.465, 3.499, 12.133], [5.64, 5.211, 5.742], [9.894, 1.329, 10.268], [6.694, 9.469, 3.524], [2.737, 0.756, 2.726], [7.412, 12.659, 7.566], [10.756, 0.392, 11.859], [10.218, 10.837, 2.084], [7.993, 13.413, 0.364], [12.072, 4.998, 11.228], [11.89, 2.8, 4.741], [5.168, 0.019, 11.789], [1.691, 11.609, 10.358], [1.637, 13.612, 4.113], [4.687, 10.471, 11.554], [7.859, 7.317, 9.553], [3.669, 9.065, 8.243], [13.777, 2.987, 5.372], [11.645, 4.603, 1.29], [5.628, 12.179, 8.485], [13.407, 2.005, 12.946], [6.872, 6.037, 12.845], [7.786, 11.122, 6.263], [1.517, 9.624, 3.715], [1.104, 0.426, 8.863], [8.138, 11.915, 11.315], [7.188, 6.52, 5.482], [10.044, 5.671, 7.099], [5.842, 8.231, 2.176], [8.926, 6.229, 2.054], [5.727, 9.299, 0.404], [12.855, 12.259, 6.658], [10.051, 5.654, 0.483], [1.381, 9.441, 13.054], [4.418, 12.247, 0.773], [13.889, 10.437, 9.951], [11.123, 0.112, 2.109], [12.242, 10.472, 13.435], [11.386, 1.982, 13.045], [10.273, 0.366, 6.418], [8.978, 10.9, 9.759], [10.776, 9.742, 5.801], [13.214, 3.144, 8.909], [5.885, 8.938, 10.857], [9.088, 8.709, 12.744], [11.354, 8.291, 9.925], [11.71, 9.642, 1.358], [0.829, 8.689, 9.42]], "Te": [[1.743, 2.688, 9.254], [12.357, 7.288, 11.867], [5.051, 5.665, 8.13], [1.554, 8.96, 6.982], [4.991, 11.166, 4.113], [0.443, 5.493, 5.711], [7.305, 4.404, 2.37], [12.361, 6.585, 4.263]]}}, "structure_relaxed_by_dft": {"cubic_cell_side_angstrom": 14.049, "positions_angstrom": {"Ge": [[4.756, 5.67, 13.046], [6.941, 8.363, 12.857], [6.081, 12.248, 10.814], [7.895, 1.833, 0.454], [6.165, 13.754, 1.477], [2.207, 4.475, 0.537], [9.364, 8.895, 10.651]], "S": [[11.093, 12.538, 3.29], [4.023, 5.644, 1.104], [8.958, 5.694, 10.22], [6.623, 13.178, 3.582], [0.871, 5.886, 13.436], [3.125, 13.24, 5.433], [9.006, 4.574, 8.555], [0.037, 11.123, 13.835], [6.208, 2.196, 7.185], [1.182, 3.63, 2.326], [5.743, 1.872, 1.123], [3.494, 7.033, 11.756], [3.825, 13.506, 13.069], [1.868, 5.784, 11.642], [2.456, 9.122, 0.902], [9.006, 2.725, 2.203], [2.839, 5.717, 8.221], [5.479, 3.15, 8.795], [8.081, 1.781, 11.08], [11.544, 13.672, 8.011], [2.81, 2.721, 3.192], [0.678, 13.516, 10.814], [4.646, 2.166, 5.827], [8.966, 5.413, 5.489], [2.893, 2.809, 13.264], [0.02, 0.341, 0.161], [12.409, 10.594, 7.293], [12.916, 5.027, 9.294], [10.681, 2.373, 6.392], [5.247, 8.695, 7.186], [3.14, 8.95, 5.041], [9.261, 9.645, 6.973], [1.329, 8.301, 2.445], [13.069, 6.153, 1.94], [3.205, 0.906, 6.58], [13.243, 0.694, 1.994], [8.254, 3.085, 12.637], [4.549, 3.57, 12.264], [5.691, 5.368, 5.726], [10.02, 1.454, 10.452], [6.913, 9.53, 3.429], [2.879, 0.77, 2.555], [7.488, 12.715, 7.557], [10.863, 0.462, 12.02], [10.248, 10.998, 2.24], [8.128, 13.671, 0.336], [12.072, 4.983, 11.237], [11.938, 2.574, 4.743], [5.317, 0.088, 11.824], [1.653, 11.776, 10.75], [1.818, 13.695, 3.909], [4.753, 10.64, 11.668], [7.894, 7.413, 9.715], [3.823, 9.272, 8.367], [13.853, 2.627, 5.325], [11.781, 4.728, 1.246], [5.741, 12.286, 8.567], [13.543, 2.035, 13.098], [6.922, 6.141, 13.017], [7.888, 11.091, 6.355], [1.607, 9.704, 3.905], [1.101, 0.356, 8.944], [8.247, 12.059, 11.395], [7.278, 6.629, 5.562], [10.099, 5.7, 7.145], [5.898, 8.306, 2.163], [9.064, 6.355, 2.046], [5.701, 9.345, 0.394], [12.89, 12.549, 6.932], [10.204, 5.808, 0.471], [1.218, 9.462, 13.394], [4.581, 12.416, 0.599], [0.07, 10.442, 10.233], [11.27, 0.085, 1.985], [12.199, 10.376, 13.734], [11.522, 2.011, 13.232], [10.226, 0.399, 6.639], [9.071, 10.991, 9.857], [11.003, 9.926, 5.941], [13.382, 3.153, 8.87], [5.896, 9.063, 10.963], [9.132, 8.823, 12.87], [11.436, 8.358, 10.044], [11.657, 9.683, 1.569], [1.016, 8.776, 9.626]], "Te": [[1.748, 2.602, 9.32], [12.468, 7.236, 11.908], [5.094, 5.653, 8.135], [1.694, 9.228, 7.217], [5.286, 11.25, 4.103], [0.469, 5.047, 5.695], [7.432, 4.536, 2.347], [12.592, 6.321, 4.361]]}}, "run_times": ["melt and quench on a learned NEP in LAMMPS, and an anneal on PET-MAD-S 1.6, 6 runs (100 atoms): 1,304 to 2,465 s each on 4 vCPUs (AMD EPYC).", "r²SCAN+rVV10 relaxation in VASP, 6 runs (100 atoms): 439 to 5,824 s each on 16 vCPUs (AMD EPYC, Intel Xeon).", "r²SCAN response to a field in VASP, 4 runs (100 atoms): 1,676 to 4,595 s each on 16 vCPUs (AMD EPYC, Intel Xeon).", "r²SCAN+rVV10 force constants in VASP, 3 runs (100 atoms): 639 to 868 s each on 16 vCPUs (AMD EPYC).", "r²SCAN+rVV10 elastic constants in VASP, 6 runs (100 atoms): 1,144 to 2,323 s each on 16 vCPUs (AMD EPYC, Intel Xeon).", "HSE06 levels in VASP, 4 runs (100 atoms): 177 to 220 s each on 16 vCPUs (AMD EPYC, Intel Xeon).", "r²SCAN optical spectrum in VASP, 4 runs (100 atoms): 387 to 641 s each on 16 vCPUs (AMD EPYC, Intel Xeon).", "r²SCAN+rVV10 force constants in VASP, with no result: 244 s on 16 vCPUs (Intel Xeon)."]}